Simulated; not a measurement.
{"formula": "Ba2CuTeO6", "space_group": "P-1", "property": "the gap and the moments in a hybrid functional", "method": {"name": "a hybrid functional, starting from the crystal as relaxed in r²SCAN", "program": "dft", "settings": {"hybrid": "r2SCANh"}, "run_in": "r²SCANh", "as_run": ["The DFT code calculated the crystal as relaxed in r²SCAN, with no atom moved and in its magnetic order, in r²SCANh, which has 10% exact exchange at every range, with the rest of exchange and correlation from r²SCAN."], "in_general": "Bands and any moments are made self-consistent in the hybrid from the ground state's magnetic order, with atoms held and without spin–orbit coupling. The less a crystal screens, the more exact exchange it needs. In our tests against 125 nonmagnetic solids' measured gaps, HSE06 was mostly nearer where PBE0 gave under 5 eV, which averaged 0.5 too wide. PBE0 was nearer above. Beyond 6.5 eV both fell short. The DFT code gives the levels and the moments, and our own scripts find the band edges among them."}, "notes": ["The DFT code calculated the crystal as relaxed in r²SCAN, with no atom moved and in its magnetic order, in r²SCANh, which has 10% exact exchange at every range, with the rest of exchange and correlation from r²SCAN."], "values": {"band_gap_by_r²SCANh_in_eV": 2.64}, "structure": {"cell": {"a": 5.722, "b": 5.878, "c": 10.138, "alpha": 74.19, "beta": 88.72, "gamma": 61.06}, "sites": [["Ba", "2i", 0.1278, 0.7388, 0.3772], ["Ba", "2i", 0.2929, 0.4345, 0.8517], ["Cu", "2i", 0.3962, 0.1837, 0.2152], ["Te", "1a", 0, 0, 0], ["Te", "1f", 0.5, 0, 0.5], ["O", "2i", 0.1547, 0.6386, 0.1251], ["O", "2i", 0.1622, 0.0957, 0.1268], ["O", "2i", 0.1665, 0.1998, 0.3757], ["O", "2i", 0.328, 0.8826, 0.9105], ["O", "2i", 0.3709, 0.2756, 0.5931], ["O", "2i", 0.3798, 0.7963, 0.6418]], "relaxed_in": "r²SCAN", "starting_structure": "a calculated one from the Open Quantum Materials Database"}, "notes_on_the_results": {"notes": ["Band gap (r²SCANh): 2.64 eV, indirect. The least direct gap is 2.71 eV. That is in the zone of the magnetic cell, which is twice as large as the crystal's primitive cell and folds its bands. r²SCAN's own gap is 1.19 eV, and its least direct gap is 1.24 eV.", "Moments in r²SCANh: Cu 0.71 (0.64 before) μB, with a net moment of 0.00 μB per formula unit."]}, "run_times": {"this_calculation": ["r²SCANh single point with band energies (40 atoms, 12 k-points, bands at 6 k-points, spin-polarised): 76 s on 32 vCPUs (AMD EPYC)."]}}